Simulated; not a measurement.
{"formula": "NaLa2InSe4", "space_group": "P2/m", "property": "electric field gradients and quadrupole couplings", "method": {"name": "r²SCAN+rVV10", "program": "dft", "known_error": "In our tests on 74 crystals, 83 quadrupole couplings of various elements lay typically 10% from the measured ones, and within 25% four times in five, though small ones can be far off."}, "notes": ["The gradients are for atoms at rest. Vzz is the tensor's principal value of largest size. A coupling is the size of eQVzz/h, for the isotope's tabulated quadrupole moment Q (Stone, IAEA, INDC(NDS)-0833, 2021). A site's number counts its element's sites in the structure's order.", "Spin–orbit coupling is left out, which can move the gradients at and beside In. In our tests it moved some heavy elements' by next to nothing, and Bi's in Bi₂Se₃ by over half."], "caution": "Some of these results are doubtful; see the notes after them.", "values": {"sites": {"Na": {"Vzz_1e21_V_per_m2": -0.149, "asymmetry": 0.66, "isotope": "23Na", "quadrupole_coupling_size_MHz": 0.375, "highest_NQR_line_MHz": 0.201}, "La1": {"Vzz_1e21_V_per_m2": 3.34, "asymmetry": 0.28, "isotope": "139La", "quadrupole_coupling_size_MHz": 16.6, "highest_NQR_line_MHz": 3.54}, "La2": {"Vzz_1e21_V_per_m2": 3.24, "asymmetry": 0.32, "isotope": "139La", "quadrupole_coupling_size_MHz": 16.2, "highest_NQR_line_MHz": 3.43}, "In": {"Vzz_1e21_V_per_m2": -0.86, "asymmetry": 0.42, "Vzz_axis": "at 46° to its shortest bond (to Se)", "isotope": "115In", "quadrupole_coupling_size_MHz": 16.0, "highest_NQR_line_MHz": 2.62}, "Se1": {"Vzz_1e21_V_per_m2": -1.91, "asymmetry": 1.0}, "Se2": {"Vzz_1e21_V_per_m2": 2.09, "asymmetry": 0.45}}}, "structure": {"cell": {"a": 7.569, "b": 4.365, "c": 7.691, "beta": 109.26}, "sites": [["Na", "1a", 0, 0, 0], ["La", "1f", 0, 0.5, 0.5], ["La", "1g", 0.5, 0, 0.5], ["In", "1e", 0.5, 0.5, 0], ["Se", "2m", 0.2404, 0, 0.7255], ["Se", "2n", 0.2541, 0.5, 0.2698]], "relaxed_in": "r²SCAN+rVV10", "starting_structure": "a calculated one from the Alexandria database"}, "ground_state": {"method": "r²SCAN+rVV10", "program": "dft", "energy_above_hull_meV_per_atom": 77, "magnetic_order": "none"}, "notes_on_the_results": {"notes": ["By Löwdin's projections, In's p orbital along the axis of Vzz holds 0.37 electrons, and the two across it 0.35 each on average. These counts move charge from anions to cations, so they compare only between sites with like neighbours, and to about 0.03 electron. In our tests an imbalance of under 0.2 electron followed the gradient poorly.", "Where the asymmetry is near 1, Vzz's sign and axis say little.", "The remaining notes are on the crystal's structure and ground state.", "At its size, the gap in r²SCAN+rVV10 is typically 20 to 40% too narrow, by our tests, and can be under half the real one."]}, "run_times": {"this_property": ["r²SCAN+rVV10 single point with electric field gradients (8 atoms, 144 k-points): 20 s on 4 vCPUs (Intel Xeon).", "r²SCAN+rVV10 single point (8 atoms, 144 k-points): 31 s on 4 vCPUs (Intel Xeon).", "Together these used 3.4 vCPU-minutes."]}}